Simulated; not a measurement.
{"formula": "C6H10CdCl4N2", "space_group": "P2_1/c", "property": "Seebeck coefficient against doping and temperature", "of": {"carriers": "holes"}, "method": {"name": "Boltzmann equation at a constant relaxation time, on r²SCAN's bands with spin–orbit coupling and without rVV10", "program": "The DFT code and BoltzTraP2 26.3.1", "known_error": "In our only tests with gaps over 1 eV in r²SCAN, on three oxides and TiCoSb, whose gaps reach 2.2 eV, it fell short of all 14 measured coefficients, typically by a third. Our checks add no k-points between the lines that a note describes, so a value can occasionally be off by several times what they show, above all where many bands cross near an edge, as in a supercell."}, "notes": ["Each mass is that of one parabolic band with as many holes and the same conductivity or Seebeck coefficient.", "The values without an axis are for grains of all orientations side by side. In so low a symmetry the axes are the conductivity's principal ones, which are found anew at each doping and temperature.", "While one sign of carrier conducts, the coefficient depends on how the relaxation time changes with energy, and not on its length. The second set of values has scattering in proportion to the density of states, which in doped crystals missed measurements by more, nearly always falling short, and sometimes had the wrong sign.", "Doping only moves the Fermi level in the static crystal's bands, which is crude at 10²¹ per cm³. Phonon drag and polarons are left out, and whether the crystal can be so doped or so heated isn't calculated.", "The remaining notes are on the crystal's structure and ground state.", "The gap in r²SCAN+rVV10 is typically 20 to 30% too narrow, by our tests."], "values": {"net_doping_per_cm3": [1e+18, 1e+19, 1e+20, 1e+21], "seebeck_coefficient_microvolt_per_K": {"300 K": [545, 350, 174, 76], "600 K": [669, 472, 280, 118], "900 K": [729, 530, 334, 150]}, "seebeck_coefficient_with_scattering_by_density_of_states_microvolt_per_K": {"300 K": [473, 277, 100, -4], "600 K": [578, 380, 189, 39], "900 K": [646, 447, 252, 78]}, "seebeck_coefficient_by_axis_microvolt_per_K": {"best conducting": {"300 K": [538, 342, 162, 28], "600 K": [631, 433, 238, 141], "900 K": [749, 550, 354, 163]}, "second": {"300 K": [552, 356, 186, 106], "600 K": [696, 499, 308, 150], "900 K": [679, 480, 283, 181]}, "third": {"300 K": [553, 357, 186, 98], "600 K": [698, 501, 311, 56], "900 K": [761, 563, 366, 90]}}, "conductivity_over_relaxation_time_1e18_per_ohm_m_s": {"300 K": [0.019, 0.19, 1.7, 11], "600 K": [0.013, 0.13, 1.2, 9.1], "900 K": [0.0092, 0.092, 0.9, 7.2]}, "conductivity_over_relaxation_time_by_axis_1e18_per_ohm_m_s": {"best conducting": {"300 K": [0.029, 0.28, 2.6, 12], "600 K": [0.017, 0.16, 1.5, 10], "900 K": [0.0095, 0.095, 0.94, 8.2]}, "second": {"300 K": [0.015, 0.15, 1.4, 12], "600 K": [0.012, 0.12, 1.2, 9.0], "900 K": [0.0095, 0.094, 0.89, 7.7]}, "third": {"300 K": [0.013, 0.13, 1.2, 10], "600 K": [0.011, 0.11, 1.0, 8.2], "900 K": [0.0087, 0.087, 0.86, 5.7]}}, "fermi_level_below_the_valence_band_top_eV": {"300 K": [-0.1, -0.04, 0.04, 0.16], "600 K": [-0.27, -0.15, -0.03, 0.13], "900 K": [-0.48, -0.3, -0.12, 0.09]}, "conductivity_mass_in_electron_masses": {"300 K": [1.5, 1.5, 1.6, 2.5], "600 K": [2.2, 2.2, 2.3, 3.1], "900 K": [3.1, 3.1, 3.1, 3.9]}, "seebeck_mass_in_electron_masses": {"300 K": [1.5, 1.5, 1.6, 2.6], "600 K": [2.0, 2.0, 2.0, 2.2], "900 K": [2.1, 2.1, 2.1, 2.0]}, "highest_power_factor_over_relaxation_time_1e10_W_per_m_K2_s": {"300 K": 6.7, "600 K": 14, "900 K": 17}, "doping_at_that_power_factor_per_cm3": {"300 K": 8e+20, "600 K": 5e+20, "900 K": 7e+20}, "seebeck_coefficient_at_that_power_factor_microvolt_per_K": {"300 K": 85, "600 K": 158, "900 K": 182}, "with_a_coefficient_of_at_least_100_microvolt_per_K": {"highest_power_factor_over_relaxation_time_1e10_W_per_m_K2_s": {"300 K": 6.5}, "doping_at_that_power_factor_per_cm3": {"300 K": 5e+20}, "seebeck_coefficient_at_that_power_factor_microvolt_per_K": {"300 K": 101}}, "gap_of_these_bands_eV": 4.2}, "structure": {"cell": {"a": 10.398, "b": 7.354, "c": 7.246, "beta": 94.05}, "sites": [["N", "4e", 0.2376, 0.0348, 0.5696], ["H", "4e", 0.177, 0.552, 0.9916], ["H", "4e", 0.2102, 0.1682, 0.5386], ["H", "4e", 0.2235, 0.0182, 0.7095], ["H", "4e", 0.3356, 0.6892, 0.8257], ["H", "4e", 0.4327, 0.2156, 0.7382], ["Cd", "2a", 0, 0, 0], ["C", "4e", 0.3731, 0.0134, 0.5354], ["C", "4e", 0.4081, 0.6079, 0.9016], ["C", "4e", 0.4629, 0.1216, 0.6346], ["Cl", "4e", 0.0356, 0.6979, 0.8066], ["Cl", "4e", 0.2436, 0.0457, 1.0045]], "relaxed_in": "r²SCAN+rVV10", "starting_structure": "a measured one from the Crystallography Open Database"}, "ground_state": {"method": "r²SCAN+rVV10", "program": "dft", "energy_above_hull_meV_per_atom": 124, "magnetic_order": "none"}, "notes_on_the_results": {"notes": ["The bands have a gap of 4.20 eV, against a gap of 4.20 eV without spin–orbit coupling.", "Within 0.3 eV of their top, the valence bands have maxima at Γ (one valley), at the zone-boundary point k = (0.5, 0.5, −0.5) (one valley, 0.16 eV lower) and at Γ (one valley, 0.22 eV lower). Here k is in the reciprocal axes of the conventional cell. Valleys with a barrier of under 15 meV between them count as one. Where two bands cross, the interpolation can make the crossing look like a valley.", "The sums count the calculated bands' states within 1.2 eV of the band edges, with BoltzTraP2's limit on the Fermi function's argument (fd._FD_XMAX) set to 60. For the second set, our script finds the mean squared velocity at each energy in bins of 0.005 meV, on up to eight randomly shifted k-meshes.", "BoltzTraP2 interpolated the bands from 346 k-points that symmetry leaves distinct, and misses further points near the edges by about 1 meV. The crystal's lattice planes lie up to 10.4 Å apart, so each k-point near a band edge was put on a line of 12 across the zone, at right angles to those planes. As a check, the sums were repeated with lines of half as many, and with a Fourier series that is smoother from one line to the next, each time with other random shifts. That changes the given tables of Seebeck coefficients and conductivities by 1% or less, with a coefficient's size taken as at least 86 μV/K and at most 500.", "The highest power factor is sought among the dopings of 10¹⁷ to 10²¹ per cm³ that give the coefficient the carriers' own sign, and leave the Fermi level within 0.5 eV of the gap. At 300 K its coefficient is under 100 μV/K in size, so the carriers' own conduction of heat would leave a poor thermoelectric."]}, "run_times": {"this_property": ["r²SCAN single point, 2 runs (46 atoms): 9 s (24 k-points) and 15 s (72 k-points) on 16 vCPUs.", "r²SCAN single point with band energies, 2 runs (46 atoms, 24 k-points): 11 s (bands at 20 k-points) and 16 s (bands at 53 k-points) on 16 vCPUs (AMD EPYC).", "r²SCAN+SOC single point with band energies, 3 runs (46 atoms, 24 k-points): from 11 s (bands at 5 k-points) to 61 s (bands at 111 k-points) on 16 vCPUs (AMD EPYC), summing to 1.8 min.", "r²SCAN+SOC single point with band energies, 2 runs (46 atoms, 24 k-points): 2.2 min (bands at 118 k-points) and 5.1 min (bands at 117 k-points) on 16 vCPUs (Intel Xeon).", "BoltzTraP2, band interpolation and Boltzmann transport, 3 runs (46 atoms, 23 bands): from 16 s (187 irreducible k-points) to 19 s (346 irreducible k-points) on 4 vCPUs (AMD EPYC), summing to 51 s.", "BoltzTraP2, band interpolation and search for valleys (46 atoms, 23 bands, 117 irreducible k-points): 2 s on 4 vCPUs (Intel Xeon).", "Together these used 2.7 vCPU-hours."]}}